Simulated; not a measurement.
{"material": "I4/mmm TiAl₃(001) on Pnma TiSi(110)", "family": "joints between two conductors", "design": {"substrate": "TiSi", "film": "TiAl3", "fit": 1}, "method": "One abrupt interface between two stoichiometric slabs in vacuum, at 0 K, with the film strained to the substrate. Indices are on the axes of each space group's standard setting. Each crystal was relaxed beforehand in r²SCAN+rVV10 in VASP. The learned potential PET-MAD ranked its faces and endings, and with D3 chose the arrangement, and but for magnetic metals and some other magnets set the film's thinning and inner displacements and each slab's far face, which DFT holds as they are. r²SCAN+rVV10 in our DFT code (PAW, 480 eV, dipole correction) relaxed up to 6 Å on each side of the interface, and the same atoms of each slab alone, for up to three pairs of endings. The values are those of the pair with the highest work of separation less the cost of its two cuts, which is the potential's less what the bare slabs gain in DFT.", "check_against_measurements": {"summary": "The works were compared with published values for 30 pairs. The 6 pairs of solid elements, whose values rest on estimated surface energies, were 0.27 J/m² off (root mean square), but the 24 of a metal on a carbide, nitride or boride, mostly measured as liquid drops and then raised by 28% (the median by which the solid metals' calculated surface energies exceed their liquids' measured surface tensions), were 1.3 J/m² too high on average, and their differences hardly beat predicting none (1.15 against 1.26 J/m²). The work functions of 41 faces, nearly all of elements, were 0.31 eV off, and 0.11 eV too low on average. Works between other compounds, and the distance, are unchecked. About a fifth of the library was added after this comparison: most of its magnets, ordered alloys and semimetals, every crystal of over 24 atoms, and those with Pr, Nd or a noble gas.", "properties": {"work of separation": {"bar": "missed, with an error in a change of 1.18 J/m², against a bar of 0.45 and 1.44 for predicting no change", "least_change_taken_as_resolved": "1.45 J/m²"}, "contact potential": {"bar": "missed, with an error in a change of 0.41 eV, against a bar of 0.30 and 0.82 for predicting no change", "least_change_taken_as_resolved": "0.45 eV"}}}, "warnings": ["Nothing tests how far the two crystals would react in time, or whether this interface could be grown. Other faces, endings or oxygen contents can give very different values."], "caution": "Some of these results are doubtful; see the notes after them.", "substrate": {"formula": "TiSi", "space_group": "Pnma", "lattice_lengths_A": [6.5, 3.627, 4.988], "face": "(110)", "cells_in_the_ending": 1, "outer_planes_before_relaxing": "Ti, Si₂ at 0.6 Å, Ti at 1.1 Å, Ti at 1.6 Å", "on_the_relaxed_bare_face": "each element's outermost atom lies at a depth of 0.0 Å for Ti and 0.1 Å for Si", "bare_work_function_eV": 4.11}, "film": {"formula": "TiAl3", "space_group": "I4/mmm", "lattice_lengths_A": [3.816, 3.816, 8.548], "face": "(001)", "cells_in_the_ending": 1, "outer_planes_before_relaxing": "TiAl, Al₂ at 2.1 Å", "on_the_relaxed_bare_face": "each element's outermost atom lies at a depth of 0.0 Å for Al and 0.2 Å for Ti", "note": "The lattice lengths are the unstrained crystal's, and the bare levels the strained film's.", "bare_work_function_eV": 4.46}, "fit": "8 cells of TiAl₃(001) on 3 of TiSi(110), with [100] along [1-10], in 111.4 Å² and 192 atoms; the film is strained by −1.9% and −2.5% in the plane and +0.8% along its normal", "values": {"work_of_separation_J_per_m2": 2.86, "shortest_distance_across_A": 2.4, "contact_potential_eV": 0.35}, "standard_errors": {"work_of_separation_J_per_m2": 0.01, "contact_potential_eV": 0.14, "shortest_distance_across_A": 0.01}, "definitions": {"work_of_separation_J_per_m2": "The energy to part the interface into two relaxed slabs, with the film still strained.", "shortest_distance_across_A": "The shortest distance between an atom of the substrate and one of the film.", "contact_potential_eV": "The film's work function less the substrate's, on the bare faces that join.", "standard_errors": "Rough allowances for tied endings, a field in a slab, charge in r²SCAN's bands or a semimetal's gap on the k-mesh. They aren't statistical, and leave out the method's own error."}, "search": ["the learned potential PET-MAD, with D3's dispersion, relaxed 32 placings of 4 pairs of endings, and has a work of separation of 3.04 J/m² for this one", "TiSi ends, before relaxing and in one cell of its face, in Ti, Si₂ at 0.6 Å, Ti at 1.1 Å, Ti at 1.6 Å", "TiAl₃ ends, before relaxing and in one cell of its face, in TiAl, Al₂ at 2.1 Å"], "other_endings": ["in the same DFT with TiSi ending in Si, Ti at 0.4 Å, Ti at 0.9 Å, Si₂ at 1.4 Å (the cut goes through a plane of Si₂, and leaves it partly filled, with Si), which ranks 0.04 J/m² behind: contact potential +0.08 eV and work of separation 2.88 J/m², with a bare work function of 4.38 eV for TiSi and Ti–Si nearest across (its joined cell's furthest atom, of Si, moved 1.53 Å; less sure, for a rearranged joined cell)", "in the same DFT with TiAl₃ ending in Al₂, TiAl at 2.1 Å, which ranks 0.67 J/m² behind: contact potential −0.03 eV and work of separation 2.30 J/m², with a bare work function of 4.08 eV for TiAl₃ and Al–Si nearest across (its joined cell's furthest atom, of Al, moved 0.59 Å)", "another pair of endings ties with the first, in this ranking or in the potential's alone, so its values could have come first"], "bonding": "shortest distance across 2.40 Å (Al–Si, the film's atom first); contacts within 1.17 times their covalent radii and 0.7 Å of both atoms' shortest: Al–Si 5.4 per nm² at 2.40–2.58 Å, Ti–Ti 10.8 per nm² at 2.48–3.15 Å, Ti–Si 14.4 per nm² at 2.54–3.10 Å, Al–Ti 6.3 per nm² at 2.56–3.11 Å", "structure": {"cell_A": [[0.0, 7.443, 0.0], [-14.964, 0.0, 0.0], [0.0, 0.0, 38.4]], "symbols": "Ti Si Si Ti Ti Si Si Ti Ti Si Si Ti Ti Si Si Ti Ti Si Si Ti Ti Si Si Ti Ti Si Si Ti Ti Si Si Ti Ti Si Si Ti Ti Si Si Ti Ti Si Si Ti Ti Si Si Ti Ti Si Si Ti Ti Si Si Ti Ti Si Si Ti Ti Si Si Ti Ti Si Si Ti Ti Si Si Ti Ti Si Si Ti Ti Si Si Ti Ti Si Si Ti Ti Si Si Ti Ti Si Si Ti Ti Si Si Ti Al Al Ti Al Al Al Ti Al Al Al Ti Al Al Al Ti Al Al Al Ti Al Al Al Ti Al Al Al Ti Al Al Al Ti Al Al Al Ti Al Al Al Ti Al Al Al Ti Al Al Al Ti Al Al Al Ti Al Al Al Ti Al Al Al Ti Al Al Al Ti Al Al Al Ti Al Al Al Ti Al Al Al Ti Al Al Al Ti Al Al Al Ti Al Al Al Ti Al Al Al Ti Al Al Al Ti Al", "substrate_atoms": 96, "positions_from_the_learned_potential_A": [[-8.03, 5.65, 7.14], [-5.54, 4.84, 7.21], [-8.19, 0.67, 7.43], [-5.61, 7.33, 8.09], [-9.34, 2.79, 8.51], [-6.79, 2.09, 8.68], [-9.29, 5.23, 9.2], [-6.86, 4.49, 9.57], [-8.13, 7.37, 10.02], [-5.73, 6.61, 10.48], [-8.17, 2.36, 10.71], [-5.62, 1.62, 11.12], [-9.34, 4.47, 11.62], [-6.76, 3.74, 12.02], [-9.25, 6.94, 12.29], [-6.84, 6.19, 12.71], [-8.12, 1.63, 13.18], [-5.71, 0.87, 13.59], [-8.18, 4.09, 13.89], [-5.61, 3.33, 14.22], [-9.34, 6.2, 14.76], [-6.75, 5.44, 15.24], [-9.23, 1.2, 15.45], [-6.83, 0.46, 15.9], [-8.14, 3.37, 16.34], [-5.66, 2.65, 16.61], [-8.2, 5.84, 17.1], [-5.65, 5.06, 17.66], [-9.35, 0.58, 17.95], [-6.88, 7.26, 18.47], [-9.6, 3.1, 18.7], [-7.01, 2.37, 18.6], [-3.04, 5.65, 7.14], [-0.55, 4.84, 7.21], [-3.21, 0.67, 7.43], [-0.62, 7.33, 8.09], [-4.35, 2.79, 8.51], [-1.81, 2.09, 8.68], [-4.31, 5.23, 9.2], [-1.87, 4.49, 9.57], [-3.14, 7.37, 10.02], [-0.75, 6.61, 10.48], [-3.18, 2.36, 10.71], [-0.63, 1.62, 11.12], [-4.35, 4.47, 11.62], [-1.77, 3.74, 12.02], [-4.27, 6.94, 12.29], [-1.85, 6.19, 12.71], [-3.13, 1.63, 13.18], [-0.72, 0.86, 13.6], [-3.22, 4.08, 13.86], [-0.63, 3.33, 14.24], [-4.36, 6.19, 14.76], [-1.79, 5.45, 15.14], [-4.25, 1.18, 15.43], [-1.85, 0.41, 15.92], [-3.12, 3.33, 16.28], [-0.69, 2.58, 16.62], [-3.21, 5.76, 17.06], [-0.68, 5.01, 17.32], [-4.37, 0.43, 17.87], [-1.72, 7.06, 18.52], [-4.36, 2.92, 18.56], [-1.95, 2.17, 18.65], [-13.02, 5.65, 7.14], [-10.52, 4.84, 7.21], [-13.18, 0.67, 7.43], [-10.6, 7.33, 8.09], [-14.33, 2.79, 8.51], [-11.78, 2.09, 8.68], [-14.28, 5.23, 9.2], [-11.85, 4.49, 9.57], [-13.11, 7.37, 10.02], [-10.72, 6.61, 10.48], [-13.16, 2.36, 10.71], [-10.61, 1.62, 11.12], [-14.33, 4.47, 11.62], [-11.75, 3.74, 12.02], [-14.24, 6.94, 12.29], [-11.83, 6.19, 12.71], [-13.11, 1.63, 13.18], [-10.7, 0.87, 13.6], [-13.19, 4.08, 13.86], [-10.59, 3.35, 14.22], [-14.32, 6.18, 14.77], [-11.79, 5.46, 15.17], [-14.21, 1.16, 15.43], [-11.81, 0.42, 15.94], [-13.13, 3.33, 16.25], [-10.67, 2.63, 16.6], [-13.16, 5.67, 17.25], [-10.6, 5.07, 17.32], [-14.34, 0.46, 17.88], [-11.64, 7.07, 18.55], [-14.46, 3.11, 18.63], [-12.08, 2.21, 18.53], [-3.77, 6.84, 31.26], [-5.64, 1.26, 31.26], [-3.77, 1.26, 29.18], [-5.64, 6.84, 29.13], [-5.64, 1.26, 27.02], [-3.77, 6.84, 27.02], [-5.64, 6.82, 24.87], [-3.78, 1.26, 24.92], [-3.82, 6.89, 22.8], [-5.64, 1.23, 22.76], [-7.98, 5.01, 19.58], [-5.48, 6.46, 20.36], [-0.03, 6.84, 31.26], [-1.9, 1.26, 31.26], [-0.03, 1.26, 29.18], [-1.9, 6.84, 29.13], [-1.9, 1.26, 27.02], [-0.03, 6.84, 27.02], [-1.9, 6.84, 24.87], [-0.02, 1.26, 24.9], [-0.02, 6.86, 22.71], [-1.91, 1.28, 22.85], [-3.21, 5.0, 19.53], [-2.02, 6.96, 20.94], [-11.25, 6.84, 31.26], [-13.13, 1.26, 31.26], [-11.25, 1.26, 29.18], [-13.12, 6.84, 29.13], [-13.12, 1.26, 27.02], [-11.25, 6.84, 27.02], [-13.12, 6.84, 24.84], [-11.26, 1.25, 24.89], [-11.26, 6.83, 22.68], [-13.11, 1.24, 22.71], [-0.24, 5.05, 20.33], [-13.16, 6.86, 20.51], [-7.51, 6.84, 31.26], [-9.39, 1.26, 31.26], [-7.51, 1.26, 29.18], [-9.38, 6.84, 29.13], [-9.38, 1.26, 27.02], [-7.51, 6.84, 27.02], [-9.39, 6.83, 24.87], [-7.5, 1.24, 24.92], [-7.49, 6.85, 22.73], [-9.38, 1.2, 22.82], [-11.1, 4.88, 20.35], [-9.4, 6.88, 20.67], [-3.77, 3.12, 31.26], [-5.64, 4.98, 31.26], [-3.77, 4.98, 29.18], [-5.64, 3.12, 29.13], [-5.64, 4.98, 27.02], [-3.77, 3.12, 27.02], [-5.64, 3.14, 24.89], [-3.77, 4.98, 24.9], [-3.86, 3.09, 22.79], [-5.65, 5.0, 22.86], [-7.39, 1.12, 20.68], [-5.7, 3.66, 20.55], [-0.03, 3.12, 31.26], [-1.9, 4.98, 31.26], [-0.03, 4.98, 29.18], [-1.9, 3.12, 29.13], [-1.9, 4.98, 27.02], [-0.03, 3.12, 27.02], [-1.9, 3.14, 24.87], [-0.02, 4.99, 24.88], [-14.96, 3.13, 22.76], [-1.9, 5.02, 22.79], [-3.93, 1.37, 20.59], [-1.96, 3.15, 21.01], [-11.25, 3.12, 31.26], [-13.13, 4.98, 31.26], [-11.25, 4.98, 29.18], [-13.12, 3.12, 29.13], [-13.12, 4.98, 27.02], [-11.25, 3.12, 27.02], [-13.12, 3.13, 24.86], [-11.26, 4.98, 24.87], [-11.25, 3.13, 22.77], [-13.12, 5.03, 22.68], [-0.08, 1.31, 20.56], [-13.13, 3.19, 20.79], [-7.51, 3.12, 31.26], [-9.39, 4.98, 31.26], [-7.51, 4.98, 29.18], [-9.38, 3.12, 29.13], [-9.38, 4.98, 27.02], [-7.51, 3.12, 27.02], [-9.38, 3.12, 24.88], [-7.52, 4.99, 24.89], [-7.44, 3.06, 22.88], [-9.37, 5.01, 22.75], [-11.16, 1.3, 20.65], [-9.2, 3.07, 21.06]], "relaxed_positions_A": [[-8.03, 5.65, 7.14], [-5.54, 4.84, 7.21], [-8.19, 0.67, 7.43], [-5.61, 7.33, 8.09], [-9.34, 2.79, 8.51], [-6.79, 2.09, 8.68], [-9.29, 5.23, 9.2], [-6.86, 4.49, 9.57], [-8.13, 7.37, 10.02], [-5.73, 6.61, 10.48], [-8.17, 2.36, 10.71], [-5.62, 1.62, 11.12], [-9.34, 4.47, 11.62], [-6.76, 3.74, 12.02], [-9.25, 6.94, 12.29], [-6.84, 6.19, 12.71], [-8.12, 1.63, 13.18], [-5.7, 0.87, 13.6], [-8.18, 4.1, 13.9], [-5.61, 3.35, 14.24], [-9.34, 6.21, 14.79], [-6.76, 5.46, 15.25], [-9.23, 1.22, 15.48], [-6.81, 0.49, 15.92], [-8.14, 3.41, 16.37], [-5.65, 2.68, 16.63], [-8.2, 5.86, 17.14], [-5.64, 5.09, 17.63], [-9.35, 0.59, 18.02], [-6.88, 7.28, 18.5], [-9.6, 3.1, 18.74], [-7.0, 2.4, 18.61], [-3.04, 5.65, 7.14], [-0.55, 4.84, 7.21], [-3.21, 0.67, 7.43], [-0.62, 7.33, 8.09], [-4.35, 2.79, 8.51], [-1.81, 2.09, 8.68], [-4.31, 5.23, 9.2], [-1.87, 4.49, 9.57], [-3.14, 7.37, 10.02], [-0.75, 6.61, 10.48], [-3.18, 2.36, 10.71], [-0.63, 1.62, 11.12], [-4.35, 4.47, 11.62], [-1.77, 3.74, 12.02], [-4.27, 6.94, 12.29], [-1.85, 6.19, 12.71], [-3.13, 1.63, 13.18], [-0.72, 0.86, 13.6], [-3.21, 4.09, 13.87], [-0.63, 3.34, 14.25], [-4.36, 6.22, 14.77], [-1.8, 5.47, 15.16], [-4.24, 1.23, 15.44], [-1.84, 0.45, 15.94], [-3.12, 3.38, 16.31], [-0.68, 2.61, 16.64], [-3.2, 5.83, 17.09], [-0.69, 5.06, 17.36], [-4.38, 0.5, 17.89], [-1.73, 7.13, 18.57], [-4.36, 2.97, 18.59], [-1.94, 2.27, 18.68], [-13.02, 5.65, 7.14], [-10.52, 4.84, 7.21], [-13.18, 0.67, 7.43], [-10.6, 7.33, 8.09], [-14.33, 2.79, 8.51], [-11.78, 2.09, 8.68], [-14.28, 5.23, 9.2], [-11.85, 4.49, 9.57], [-13.11, 7.37, 10.02], [-10.72, 6.61, 10.48], [-13.16, 2.36, 10.71], [-10.61, 1.62, 11.12], [-14.33, 4.47, 11.62], [-11.75, 3.74, 12.02], [-14.24, 6.94, 12.29], [-11.83, 6.19, 12.71], [-13.11, 1.63, 13.18], [-10.68, 0.87, 13.61], [-13.18, 4.1, 13.86], [-10.6, 3.36, 14.24], [-14.33, 6.2, 14.79], [-11.8, 5.48, 15.19], [-14.21, 1.19, 15.44], [-11.82, 0.46, 15.94], [-13.12, 3.36, 16.27], [-10.66, 2.66, 16.63], [-13.16, 5.72, 17.24], [-10.61, 5.1, 17.36], [-14.34, 0.51, 17.92], [-11.66, 7.11, 18.57], [-14.46, 3.14, 18.65], [-12.07, 2.27, 18.56], [-3.76, 6.87, 31.33], [-5.63, 1.28, 31.33], [-3.76, 1.28, 29.25], [-5.63, 6.86, 29.2], [-5.63, 1.28, 27.09], [-3.76, 6.86, 27.09], [-5.64, 6.85, 24.92], [-3.77, 1.28, 24.97], [-3.82, 6.9, 22.85], [-5.64, 1.26, 22.77], [-7.94, 5.01, 19.63], [-5.46, 6.49, 20.4], [-0.02, 6.87, 31.33], [-1.89, 1.28, 31.33], [-0.02, 1.28, 29.25], [-1.89, 6.86, 29.2], [-1.89, 1.28, 27.09], [-0.02, 6.86, 27.09], [-1.89, 6.86, 24.92], [-0.01, 1.28, 24.97], [-0.01, 6.88, 22.77], [-1.9, 1.3, 22.89], [-3.2, 5.02, 19.54], [-2.0, 6.95, 21.01], [-11.24, 6.87, 31.33], [-13.12, 1.28, 31.33], [-11.24, 1.28, 29.25], [-13.11, 6.86, 29.2], [-13.11, 1.28, 27.09], [-11.24, 6.86, 27.09], [-13.11, 6.85, 24.9], [-11.25, 1.27, 24.95], [-11.24, 6.85, 22.73], [-13.1, 1.25, 22.75], [-0.21, 5.08, 20.32], [-13.15, 6.91, 20.58], [-7.5, 6.87, 31.33], [-9.37, 1.28, 31.33], [-7.5, 1.28, 29.25], [-9.37, 6.86, 29.2], [-9.37, 1.28, 27.09], [-7.5, 6.86, 27.09], [-9.38, 6.84, 24.93], [-7.5, 1.27, 24.97], [-7.47, 6.86, 22.77], [-9.36, 1.23, 22.86], [-11.11, 4.89, 20.34], [-9.39, 6.86, 20.73], [-3.76, 3.14, 31.33], [-5.63, 5.01, 31.33], [-3.76, 5.0, 29.25], [-5.63, 3.14, 29.2], [-5.63, 5.0, 27.09], [-3.76, 3.14, 27.09], [-5.63, 3.15, 24.94], [-3.76, 5.01, 24.96], [-3.84, 3.13, 22.84], [-5.64, 5.03, 22.91], [-7.43, 1.15, 20.7], [-5.69, 3.61, 20.63], [-0.02, 3.14, 31.33], [-1.89, 5.01, 31.33], [-0.02, 5.0, 29.25], [-1.89, 3.14, 29.2], [-1.89, 5.0, 27.09], [-0.02, 3.14, 27.09], [-1.89, 3.16, 24.93], [-0.01, 5.01, 24.95], [-14.96, 3.15, 22.82], [-1.89, 5.04, 22.87], [-3.86, 1.39, 20.6], [-1.94, 3.19, 21.07], [-11.24, 3.14, 31.33], [-13.12, 5.01, 31.33], [-11.24, 5.0, 29.25], [-13.11, 3.14, 29.2], [-13.11, 5.0, 27.09], [-11.24, 3.14, 27.09], [-13.11, 3.15, 24.91], [-11.25, 5.0, 24.94], [-11.24, 3.15, 22.82], [-13.11, 5.04, 22.75], [-0.09, 1.33, 20.59], [-13.11, 3.2, 20.85], [-7.5, 3.14, 31.33], [-9.37, 5.01, 31.33], [-7.5, 5.0, 29.25], [-9.37, 3.14, 29.2], [-9.37, 5.0, 27.09], [-7.5, 3.14, 27.09], [-9.38, 3.15, 24.94], [-7.51, 5.0, 24.96], [-7.44, 3.1, 22.92], [-9.36, 5.02, 22.84], [-11.12, 1.31, 20.68], [-9.2, 3.11, 21.1]], "largest_force_eV_per_A": 0.019}, "notes_on_the_results": {"warnings": ["The joined cell has rearranged, moving an atom of Ti in TiAl₃ by 1.2 Å, and another search could end elsewhere.", "The crystals have begun to react or mix, and the values include that. These atoms have lost at least half of their shortest bonds to their own crystal, and are bonded to the other: 2 Ti of TiAl₃ (from Al to Si)."]}, "run_times": ["structure search with the learned potential PET-MAD and D3 (192 atoms): 344 s on 16 vCPUs (AMD EPYC).", "r²SCAN+rVV10 relaxation of a slab in our DFT code, 7 runs (96 to 192 atoms): 60 to 365 s each on 16 vCPUs (AMD EPYC).", "r²SCAN+rVV10 single point of a slab in our DFT code, 7 runs (96 to 192 atoms): 26 to 273 s each on 16 vCPUs (AMD EPYC, Intel Xeon)."]}